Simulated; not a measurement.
{"formula": "Mn3InSb5", "space_group": "P6/mmm", "property": "magnetocrystalline anisotropy and orbital moments", "method": {"name": "r²SCAN with spin–orbit coupling, in the projected form, by second variation, summed by tetrahedra, without the spins' canting", "program": "dft", "known_error": "On 20 ferromagnetic metals in our tests, given their measured structures and orders, it had the measured easy direction for 16 and the anisotropy constant within a factor of two for 10, but another order can reverse its sign. r²SCAN has no unique form for spins that can tilt. On 60 random magnets with small cells, in the DFT code but with smearing, older PAW data and coarser k-meshes, the spin–orbit part in its multicollinear form, which we trust less, differed from the projected form's by a median of 21%, and had the other sign for 6."}, "notes": ["These values belong to the calculated collinear order, which may well not be the real one, and another order would have others.", "The anisotropy is for 0 K, and includes the dipolar energy. We haven't tested the orbital moments against measurements.", "An element's sites are numbered as they come in the structure.", "The remaining notes are on the crystal's structure and ground state.", "r²SCAN can give a metal moments that are too large, or that the real one lacks, and can choose the wrong order.", "r²SCAN's large moments on Mn made several metals' volumes over 5% too large in our tests."], "caution": "The crystal's structure or ground state is in some doubt; see the notes after the results.", "structure": {"cell": {"a": 5.459, "c": 8.533}, "sites": [["Mn", "3f", 0.5, 0, 0], ["In", "1b", 0, 0, 0.5], ["Sb", "1a", 0, 0, 0], ["Sb", "4h", "1/3", "2/3", 0.266]], "relaxed_in": "r²SCAN", "starting_structure": "a calculated one from the Open Quantum Materials Database"}, "values": {"anisotropy_constant_MJ_per_m3": -2.45, "anisotropy_energy_meV_per_magnetic_atom": -1.1, "easy_plane_at_right_angles_to": "c", "direction_is_clear_of_the_k_point_error": true, "orbital_moments_μB": {"spins along c": {"Mn": 0.019, "Sb1": 0.005, "Sb2": 0.006}, "spins along a": {"Mn": 0.05, "Sb1": 0.019, "Sb2": 0.004}}}, "ground_state": {"method": "r²SCAN", "program": "dft", "energy_above_hull_meV_per_atom": 208, "magnetic_order": "antiferromagnetic", "kind_of_order_is_decided_in_this_method": false}, "notes_on_the_results": {"notes": ["In the calculated order, spins are parallel out to 8.19 Å, and opposed in all of the Mn–Mn pairs at 8.53 Å and in all at 8.96 Å. The real crystal's pattern can be another.", "Spin–orbit coupling is added to the collinear state by second variation. In r²SCAN the spin moments within atomic spheres are Mn ±3.21, Sb1 ±0.06, Sb2 ±0.09 μB.", "The spins lie in the plane at right angles to c. Along c they cost 1.12 meV per magnetic atom more, so K = −2.45 MJ/m³, to within about 0.17 from the k-points and how they are summed.", "In meV per magnetic atom, the energy along a less that along c is made of −0.96 from spin–orbit coupling in second variation with smearing, −0.01 from removing the smearing and −0.15 from the dipolar fields between the atoms (without a sample's shape). Half the change in each element's spin–orbit energy is Mn +0.02, In +0.06, Sb −1.09. That splits what two elements cause together equally between them, and would add up to the first part if second order were exact.", "Orbital moments are means over a site's atoms, projected on orthogonalised (Löwdin) atomic orbitals, in second variation, and positive where parallel to the atom's spin.", "The dipolar part is summed over the spin density of the run without spin–orbit coupling. It leaves out each atom's field on itself, taking an atom to be all the points that lie nearest to it.", "In its projected form, r²SCAN sees the spin density only along the direction that is being tested, so a tilt of the spins away from that direction has no exchange field. Symmetry lets the spins cant when they lie along some of these directions. The projected form leaves out the energy of that canting, which can exceed the whole anisotropy, and reverse its sign.", "The finest k-mesh has 3,969 points. The directions' energies are summed on it by tetrahedra, which have no smearing but converge more slowly with the k-mesh. The density, the spin and orbital moments and the elements' shares have a Gaussian smearing of 0.1 eV. The PAW data and the cutoff, of 528 eV, are the defaults of the DFT code.", "The remaining notes are on the crystal's structure and ground state.", "The magnetic order is undecided, since the lowest states are too close to rank with confidence."]}, "run_times": {"this_property": ["r²SCAN single point (18 atoms, 147 k-points, spin-polarised): 42 s on 8 vCPUs (Intel Xeon).", "NumPy and SciPy, dipolar sum over the spin density: 11 s on 8 vCPUs (Intel Xeon).", "r²SCAN single point with force-theorem magnetic anisotropy, continued from the converged state, 2 runs (18 atoms, 147 k-points, spin-polarised): 3.9 min (1,176-point k-mesh for the non-self-consistent bands) and 9.3 min (3,969-point k-mesh for the non-self-consistent bands) on 8 vCPUs (Intel Xeon).", "Together these used 1.9 vCPU-hours."]}}